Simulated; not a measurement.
{"formula": "Ag2InF6", "space_group": "P2_1/c", "property": "band gap", "method": {"name": "HSE06, without phonons or spin–orbit coupling", "program": "dft", "known_error": "In our tests HSE06 and r²SCAN disagreed on which magnets are half-metals, as on Co₂MnSi and Co₂FeSi, and we have no test of one spin's gap against measurement."}, "notes": ["HSE06 exaggerates a metal's splitting of the spins, and can make a half-metal of one that really has no such gap, or no moments.", "The calculation keeps the crystal's symmetry, so it could miss a gap that needs orbitals or charges to order, or atoms to pair.", "The remaining notes are on the crystal's structure and ground state.", "Without a U, r²SCAN can turn an insulating oxide or halide with moments into a metal.", "r²SCAN can give a metal moments that are too large, or that the real one lacks, and can choose the wrong order."], "caution": "The crystal's structure or ground state is in some doubt; see the notes after the results.", "structure": {"cell": {"a": 5.787, "b": 5.429, "c": 10.761, "beta": 121.48}, "sites": [["Ag", "4e", 0.3223, 0.0689, 0.8053], ["In", "2a", 0, 0, 0], ["F", "4e", 0.0133, 0.1454, 0.1866], ["F", "4e", 0.2806, 0.7638, 0.6327], ["F", "4e", 0.3425, 0.1918, 0.0429]], "relaxed_in": "r²SCAN", "starting_structure": "a calculated one from the Alexandria database"}, "values": {"band_gap_eV": 0.0, "gap_of_one_spin_eV": 4.3, "sizes_of_the_largest_moments_within_atomic_spheres_μB": {"Ag": 0.34}}, "ground_state": {"method": "r²SCAN", "program": "dft", "energy_above_hull_meV_per_atom": 59, "band_gap_eV": 0.0, "magnetic_order": "ferromagnetic", "kind_of_order_is_decided_in_this_method": false}, "notes_on_the_results": {"notes": ["The valence and conduction bands overlap, by at least 0.03 eV.", "It is a half-metal in HSE06: the majority spin has a gap of 4.30 eV, with the Fermi level about 1.3 eV above the gap's lower edge.", "In r²SCAN it is a half-metal too.", "The remaining notes are on the crystal's structure and ground state.", "Another structure of this formula, one from Alexandria in space group P4_2/mnm, lies 32 meV per atom below the crystal.", "The magnetic order is undecided, since the lowest states are too close to rank with confidence."]}, "run_times": {"this_property": ["HSE06 single point with band energies (18 atoms, 75 k-points, bands at 18 k-points, spin-polarised): 96 s on 16 vCPUs (AMD EPYC).", "HSE06 single point with band energies (18 atoms, 75 k-points, bands at 18 k-points, spin-polarised): 72 s on 32 vCPUs (AMD EPYC).", "PBEsol+U single point, 2 runs (18 atoms, 8 k-points, spin-polarised): 6 to 9 s each on 4 vCPUs (AMD EPYC).", "PBEsol+U search for the lowest filling of the orbitals (18 atoms, 8 k-points, spin-polarised, light settings): 49 s on 4 vCPUs (AMD EPYC).", "Together these used 68 vCPU-minutes."]}}